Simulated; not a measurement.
{"formula": "Rb2MnSnSe4", "space_group": "Fddd", "property": "electric field gradients and quadrupole couplings", "method": {"name": "r²SCAN+rVV10", "program": "dft", "known_error": "In our tests on 74 crystals, none a known magnet or with a U, 83 quadrupole couplings lay typically 10% from the measured ones, but small ones can be far off, and in four salts with nearly degenerate d orbitals Fe's Mössbauer splittings were mostly 1.6 to 3 times too large."}, "notes": ["The gradients are for atoms at rest. Vzz is the tensor's principal value of largest size. A coupling is the size of eQVzz/h, for the isotope's tabulated quadrupole moment Q (Stone, IAEA, INDC(NDS)-0833, 2021).", "Spin–orbit coupling is left out, which can move the gradients at and beside Sn. In our tests it moved some heavy elements' by next to nothing, and Bi's in Bi₂Se₃ by over half.", "The gradients are those of the magnetic state, whose order, uneven filling of the orbitals or slight distortion can give a site a gradient or an asymmetry that the structure's symmetry forbids. Where it makes a site's atoms differ, the largest is given. An NQR line leaves out the hyperfine field of that order, which would split it.", "The remaining notes are on the crystal's structure and ground state.", "Without a U, the gap in r²SCAN+rVV10 of a compound with moments on an open d shell can be several times too narrow.", "r²SCAN+rVV10 can choose the wrong magnetic order, or give one to a crystal that really has none."], "caution": "Some of these results are doubtful; see the notes after them.", "values": {"sites": {"Rb": {"Vzz_1e21_V_per_m2": 2.39, "asymmetry": 0.97, "isotope": "87Rb", "quadrupole_coupling_size_MHz": 7.73, "highest_NQR_line_MHz": 4.43}, "Mn": {"Vzz_1e21_V_per_m2": -0.47, "asymmetry": 0.24, "Vzz_axis": "along a", "isotope": "55Mn", "quadrupole_coupling_size_MHz": 3.74, "highest_NQR_line_MHz": 1.11}, "Sn": {"Vzz_1e21_V_per_m2": 1.73, "asymmetry": 0.48}, "Se": {"Vzz_1e21_V_per_m2": 29.0, "asymmetry": 0.42}}}, "structure": {"origin_choice": 2, "cell": {"a": 6.283, "b": 14.004, "c": 23.646}, "sites": [["Rb", "16g", 0.125, 0.125, 0.4424], ["Mn", "8a", 0.125, 0.125, 0.125], ["Sn", "8b", 0.125, 0.125, 0.625], ["Se", "32h", 0.1197, 0.2732, 0.9348]], "relaxed_in": "r²SCAN+rVV10", "starting_structure": "a calculated one, made by putting other elements into a structure from the Materials Project or the Crystallography Open Database and relaxing it with the learned potential PET-OMat"}, "ground_state": {"method": "r²SCAN+rVV10", "program": "dft", "energy_above_hull_meV_per_atom": 27, "magnetic_order": "antiferromagnetic"}, "notes_on_the_results": {"notes": ["By Löwdin's projections, Mn's d orbitals hold 5.39 electrons, and dxy + dx²−y² − (dxz + dyz)/2 − dz² is −0.02, with z along the axis of Vzz. These counts move charge from anions to cations, so they compare only between sites with like neighbours, and to about 0.03 electron. A positive imbalance makes Vzz more positive, but uneven p orbitals, which aren't counted, often outweigh it.", "Where the asymmetry is near 1, Vzz's sign and axis say little."]}, "run_times": {"this_property": ["r²SCAN+rVV10 single point with electric field gradients (32 atoms, 48 k-points, spin-polarised): 1.7 min on 16 vCPUs (Intel Xeon).", "r²SCAN+rVV10 single point (32 atoms, 48 k-points, spin-polarised): 4.0 min on 16 vCPUs (Intel Xeon).", "Together these used 91 vCPU-minutes."]}}